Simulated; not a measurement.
{"formula": "K4SnO3", "space_group": "Pbca", "property": "refractive index and optical absorption", "method": {"name": "r²SCAN by independent particles, moved to HSE06's gap, without excitons, local fields, phonons or spin–orbit coupling", "program": "dft", "known_error": "In our tests on 54 crystals with direct gaps over 1.2 eV, it missed the refractive index measured below the gap by 3% on average, while Abbe numbers were about a quarter too high, and absorption near the edge was often only half the measured."}, "notes": ["The onsets share the error of HSE06's gap. In our tests on 31 oxides and halides of Zn, Cd, Ga, In, Ge, Sn or Sb, HSE06's gap was nearly always narrower than the measured one, by 0.55 eV on average.", "The remaining notes are on the crystal's structure and ground state.", "The gap in r²SCAN is typically 20 to 30% too narrow, by our tests."], "values": {"refractive_index_at_long_wavelengths": 1.85, "electronic_permittivity": 3.4, "refractive_index_at_589_nm": 1.94, "refractive_index_at_589_nm_by_polarisation": {"along a": 1.98, "along b": 1.95, "along c": 1.9}, "birefringence_at_long_wavelengths": 0.045, "birefringence_at_589_nm": 0.073, "abbe_number": 9.9, "onset_of_direct_absorption_at_1_per_μm_eV": 3.29, "onset_above_band_gap_eV": 0.26, "onset_of_direct_absorption_at_10_per_μm_eV": 3.39, "direct_absorption_at_589_nm_per_μm": 0, "efficiency_of_an_ideal_solar_cell_0.5_μm_thick_by_direct_absorption_percent": 2.2}, "structure": {"cell": {"a": 6.475, "b": 11.212, "c": 18.892}, "sites": [["K", "8c", 0.0455, 0.1121, 0.2032], ["K", "8c", 0.1243, 0.6759, 0.6552], ["K", "8c", 0.2261, 0.1892, 0.4438], ["K", "8c", 0.2416, 0.0563, 0.0362], ["Sn", "8c", 0.1088, 0.5685, 0.8507], ["O", "8c", 0.041, 0.5928, 0.1559], ["O", "8c", 0.0439, 0.149, 0.5668], ["O", "8c", 0.1254, 0.0191, 0.9017]], "relaxed_in": "r²SCAN", "starting_structure": "a calculated one from the Materials Project"}, "ground_state": {"method": "r²SCAN", "program": "dft", "energy_above_hull_meV_per_atom": 0, "magnetic_order": "none"}, "notes_on_the_results": {"notes": ["Every transition is moved up by 0.47 eV, which makes the least direct gap 3.03 eV, as in HSE06. That is also its band gap.", "The transition across r²SCAN's least direct gap, at Γ, is forbidden or nearly so: its Kane energy 2|p|²/m is under 0.01 eV. The first transition at that point whose mean Kane energy is 1 eV or more lies 0.43 eV higher.", "Some polarisation reaches 1 per μm at 3.28 eV, and at 3.39 eV all of them do, a spread of 0.10 eV. By axis, it is first reached at 3.28 eV along a, 3.39 eV along b and 3.30 eV along c.", "Up to 10 eV, the mean ε₂, smoothed by 0.1 eV, has peaks of 3.6 at 3.8 eV and 2.8 at 6.3 eV.", "Sunlight (AM1.5G) offers 1.7 mA/cm² above the band gap of 3.03 eV, of which a film 500 nm thick on a mirror, with no reflection at its front, absorbs 0.9. With only the radiative loss of a perfect absorber with that gap, a film's efficiency would be 2.2%."]}, "run_times": {"this_property": ["HSE06 single point with band energies (64 atoms, 4 k-points, bands at 6 k-points): 2.2 min on 32 vCPUs (AMD EPYC).", "r²SCAN single point with independent-particle optics (64 atoms, 12 k-points, 6-point k-mesh for the optics, 529 bands, k·p interpolation between the k-points): 1.7 min on 16 vCPUs (AMD EPYC).", "r²SCAN single point with independent-particle optics (64 atoms, 12 k-points, 1 k-point for the optics, 118 empty bands): 48 s on 16 vCPUs (AMD EPYC).", "Together these used 1.9 vCPU-hours."]}}